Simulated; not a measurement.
{"formula": "Cs2AgSb", "space_group": "Cmcm", "property": "Mössbauer parameters", "of": {"nucleus": "121Sb"}, "method": {"name": "r²SCAN+rVV10", "program": "dft", "known_error": "In our tests its isomer shifts missed 16 measured ones by 0.5 mm/s on average, and its quadrupole couplings missed 83 measured ones of various elements, three of them Sb's, by 10% in the median."}, "notes": ["The parameters are for atoms at rest. Velocities are for the γ ray of 37.13 keV. The coupling is eQVzz, for the ground level's tabulated quadrupole moment Q of −543 mb (Stone, IAEA, INDC(NDS)-0833, 2021).", "The isomer shift is against InSb, from the density at the nucleus by a straight line that is fitted to the measured shifts of 16 sites. In our tests that line put InSb itself at +0.47 mm/s, and not at zero. How well it ranks similar crystals hasn't been tested.", "Spin–orbit coupling is left out, which can move the gradients at and beside Sb. In our tests it moved some heavy elements' by next to nothing, and Bi's in Bi₂Se₃ by over half.", "The remaining notes are on the crystal's structure and ground state.", "The gap in r²SCAN+rVV10 is typically 20 to 30% too narrow, by our tests."], "values": {"sites": {"Sb": {"isomer_shift_mm_per_s": 0.99, "quadrupole_coupling_mm_per_s": 4.52, "Vzz_1e21_V_per_m2": -10.3, "asymmetry": 0.62, "Vzz_axis": "along a"}}}, "structure": {"cell": {"a": 11.53, "b": 8.424, "c": 6.721}, "sites": [["Cs", "8g", 0.169, 0.3454, 0.25], ["Ag", "4a", 0, 0, 0], ["Sb", "4c", 0, 0.7511, 0.25]], "relaxed_in": "r²SCAN+rVV10", "starting_structure": "a calculated one from the Open Quantum Materials Database"}, "ground_state": {"method": "r²SCAN+rVV10", "program": "dft", "energy_above_hull_meV_per_atom": 0, "magnetic_order": "none"}, "notes_on_the_results": {"notes": ["By Löwdin's projections, Sb's valence shell holds 1.61 s and 3.99 p electrons, of which the p orbital along the axis of Vzz holds 1.40 electrons, and the two across it 1.30 each on average. These counts move charge from anions to cations, so they compare only between sites with like neighbours, and to about 0.03 electron. In our tests an imbalance of under 0.2 electron followed the gradient poorly. In a few test crystals an s electron was worth about −19 mm/s of shift, and a p electron +1."]}, "run_times": {"this_property": ["r²SCAN+rVV10 single point with electric field gradients (8 atoms, 144 k-points): 35 s on 4 vCPUs (Intel Xeon).", "r²SCAN+rVV10 single point (8 atoms, 144 k-points): 43 s on 4 vCPUs (Intel Xeon).", "Together these used 5.2 vCPU-minutes."]}}